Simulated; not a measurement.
{"series": "Wet etching by H₃PO₄, with 3 further water molecules: Si–OSi(OH)₃, with OH or F on the centre", "what_changes": "the number of F groups on the centre", "about": "These values are gathered from the members' own records, and the series may have further members that aren't given here. A pair of members is compared in the methods that have both. The methods disagree on it if two put it in opposite orders, each by more than any stated margin, and it's otherwise too close to tell if one is within that margin. Signs are counted likewise. A percentage is null where the mean size is within the margin. Agreement between methods doesn't show that they're right.", "quantities": [{"quantity": "the free-energy barrier at 25 °C, in kJ/mol, as the largest rise from the separate reactants, their complex or an intermediate", "methods_and_checks": ["Each cluster is a free molecule, whose name gives the bond that breaks after a dash, or as atoms 1 and 2 of its SMILES, and one step's rate isn't a film's etch rate. The functionals' values are def2-TZVPD single points by PySCF 2.15.1, in SMD water unless another continuum is named, on B3LYP-D4's structures, which a learned potential proposed, and with B3LYP-D4's vibrations. Any CCSD(T) is Psi4 1.11's DLPNO, with MP2's correction to the basis limit and ωB97M-V's solvation. The separate reactants are the cluster alone, and the etchant with its waters, each at 1 mol/L but for water, which is pure. Every method's barrier is along the path whose top is the lowest found by ωB97M-V, though it may start from a minimum beside that path, and every method's highest free energy is on that same path, which needn't be the lowest by the other methods. These calculations missed their check against measurements. ωB97M-V's barriers are 13 kJ/mol (17%) off on average for molecules in water, and order 49 of 53 clearly different pairs rightly, but its differences are about as far off as the measured ones are large. Against films' etch rates it's 27 kJ/mol (30%) off for Si, Ge and their compounds, and 44 (54%) too low for metals' oxides. It orders only 24 of 35 clear pairs of films rightly, and wrongly makes nitride faster than silica in dilute HF, and Ge slower than Si in H₂O₂."], "members": [{"member": "Si(OH)₃–OSi(OH)₃", "note": "Associative.", "ωB97M-V": 74.7, "PBE0-D3(BJ)": 79.2, "r²SCAN-D4": 76.6, "LC-ωPBE-D3(BJ)": 73.6, "ωB97M-V in C-PCM": 72.4}, {"member": "Si(OH)₂F–OSi(OH)₃", "note": "Associative.", "ωB97M-V": 51.5, "PBE0-D3(BJ)": 58.7, "r²SCAN-D4": 54.2, "LC-ωPBE-D3(BJ)": 55.7, "ωB97M-V in C-PCM": 55.1}, {"member": "SiF₃–OSi(OH)₃", "note": "Associative.", "ωB97M-V": 40.8, "PBE0-D3(BJ)": 44.6, "r²SCAN-D4": 34.1, "LC-ωPBE-D3(BJ)": 41.8, "ωB97M-V in C-PCM": 48.8}], "agreement": {"margin": 4.0, "all methods": {"on_each_member's_sign": {"agree": 3, "disagree": 0}, "on_each_pair's_order": {"agree": 3, "disagree": 0}}, "PBE0-D3(BJ) against ωB97M-V": {"on_each_member's_sign": {"agree": 3, "disagree": 0}, "on_each_pair's_order": {"agree": 3, "disagree": 0}, "mean_difference": 5.17, "mean_absolute_difference_as_percent_of_the_mean_size": 9.3, "mean_absolute_difference_in_changes_between_members_as_percent_of_their_mean_size": 10.0}, "r²SCAN-D4 against ωB97M-V": {"on_each_member's_sign": {"agree": 3, "disagree": 0}, "on_each_pair's_order": {"agree": 3, "disagree": 0}, "mean_difference": -0.7, "mean_absolute_difference_as_percent_of_the_mean_size": 6.8, "mean_absolute_difference_in_changes_between_members_as_percent_of_their_mean_size": 27.7}, "LC-ωPBE-D3(BJ) against ωB97M-V": {"on_each_member's_sign": {"agree": 3, "disagree": 0}, "on_each_pair's_order": {"agree": 3, "disagree": 0}, "mean_difference": 1.37, "mean_absolute_difference_as_percent_of_the_mean_size": 3.8, "mean_absolute_difference_in_changes_between_members_as_percent_of_their_mean_size": 15.6}, "ωB97M-V in C-PCM against ωB97M-V": {"on_each_member's_sign": {"agree": 3, "disagree": 0}, "on_each_pair's_order": {"agree": 3, "disagree": 0}, "mean_difference": 3.1, "mean_absolute_difference_as_percent_of_the_mean_size": 8.3, "mean_absolute_difference_in_changes_between_members_as_percent_of_their_mean_size": 30.4}}}, {"quantity": "the path's highest free energy above the separate reactants at 25 °C, in kJ/mol", "methods_and_checks": ["Each cluster is a free molecule, whose name gives the bond that breaks after a dash, or as atoms 1 and 2 of its SMILES, and one step's rate isn't a film's etch rate. The functionals' values are def2-TZVPD single points by PySCF 2.15.1, in SMD water unless another continuum is named, on B3LYP-D4's structures, which a learned potential proposed, and with B3LYP-D4's vibrations. Any CCSD(T) is Psi4 1.11's DLPNO, with MP2's correction to the basis limit and ωB97M-V's solvation. The separate reactants are the cluster alone, and the etchant with its waters, each at 1 mol/L but for water, which is pure. Every method's barrier is along the path whose top is the lowest found by ωB97M-V, though it may start from a minimum beside that path, and every method's highest free energy is on that same path, which needn't be the lowest by the other methods. These calculations missed their check against measurements. ωB97M-V's barriers are 13 kJ/mol (17%) off on average for molecules in water, and order 49 of 53 clearly different pairs rightly, but its differences are about as far off as the measured ones are large. Against films' etch rates it's 27 kJ/mol (30%) off for Si, Ge and their compounds, and 44 (54%) too low for metals' oxides. It orders only 24 of 35 clear pairs of films rightly, and wrongly makes nitride faster than silica in dilute HF, and Ge slower than Si in H₂O₂."], "members": [{"member": "Si(OH)₃–OSi(OH)₃", "ωB97M-V": 74.7, "PBE0-D3(BJ)": 72.1, "r²SCAN-D4": 67.2, "LC-ωPBE-D3(BJ)": 73.6, "ωB97M-V in C-PCM": 69.2}, {"member": "Si(OH)₂F–OSi(OH)₃", "ωB97M-V": 51.5, "PBE0-D3(BJ)": 52.1, "r²SCAN-D4": 46.5, "LC-ωPBE-D3(BJ)": 55.7, "ωB97M-V in C-PCM": 51.2}, {"member": "SiF₃–OSi(OH)₃", "ωB97M-V": 40.8, "PBE0-D3(BJ)": 44.6, "r²SCAN-D4": 34.1, "LC-ωPBE-D3(BJ)": 41.8, "ωB97M-V in C-PCM": 48.8}], "agreement": {"margin": 4.0, "all methods": {"on_each_member's_sign": {"agree": 3, "disagree": 0}, "on_each_pair's_order": {"agree": 2, "disagree": 0, "too_close_to_tell": 1}}, "PBE0-D3(BJ) against ωB97M-V": {"on_each_member's_sign": {"agree": 3, "disagree": 0}, "on_each_pair's_order": {"agree": 3, "disagree": 0}, "mean_difference": 0.6, "mean_absolute_difference_as_percent_of_the_mean_size": 4.2, "mean_absolute_difference_in_changes_between_members_as_percent_of_their_mean_size": 18.9}, "r²SCAN-D4 against ωB97M-V": {"on_each_member's_sign": {"agree": 3, "disagree": 0}, "on_each_pair's_order": {"agree": 3, "disagree": 0}, "mean_difference": -6.4, "mean_absolute_difference_as_percent_of_the_mean_size": 11.5, "mean_absolute_difference_in_changes_between_members_as_percent_of_their_mean_size": 7.4}, "LC-ωPBE-D3(BJ) against ωB97M-V": {"on_each_member's_sign": {"agree": 3, "disagree": 0}, "on_each_pair's_order": {"agree": 3, "disagree": 0}, "mean_difference": 1.37, "mean_absolute_difference_as_percent_of_the_mean_size": 3.8, "mean_absolute_difference_in_changes_between_members_as_percent_of_their_mean_size": 15.6}, "ωB97M-V in C-PCM against ωB97M-V": {"on_each_member's_sign": {"agree": 3, "disagree": 0}, "on_each_pair's_order": {"agree": 2, "disagree": 0, "too_close_to_tell": 1}, "mean_difference": 0.733, "mean_absolute_difference_as_percent_of_the_mean_size": 8.3, "mean_absolute_difference_in_changes_between_members_as_percent_of_their_mean_size": 39.8}}}, {"quantity": "the free energy of the whole reaction with the neutral reagent, between separate molecules with no explicit water at 25 °C, in kJ/mol", "methods_and_checks": ["Each cluster is a free molecule, whose name gives the bond that breaks after a dash, or as atoms 1 and 2 of its SMILES, and one step's rate isn't a film's etch rate. The functionals' values are def2-TZVPD single points by PySCF 2.15.1, in SMD water unless another continuum is named, on B3LYP-D4's structures, which a learned potential proposed, and with B3LYP-D4's vibrations. Any CCSD(T) is Psi4 1.11's DLPNO, with MP2's correction to the basis limit and ωB97M-V's solvation. The separate reactants are the cluster alone, and the etchant with its waters, each at 1 mol/L but for water, which is pure.", "Against eight measured equilibria, ωB97M-V's net reactions are 28 kJ/mol (109%) too favourable for the four in which HF replaces a borate's OH, and 6 (47%) off on average for the rest."], "members": [{"member": "Si(OH)₃–OSi(OH)₃", "ωB97M-V": 7.5, "PBE0-D3(BJ)": 7.2, "r²SCAN-D4": 7.6, "LC-ωPBE-D3(BJ)": 7.4, "CCSD(T)": 7.5, "ωB97M-V in C-PCM": 6.6}, {"member": "Si(OH)₂F–OSi(OH)₃", "ωB97M-V": 15.3, "PBE0-D3(BJ)": 15.3, "r²SCAN-D4": 15.9, "LC-ωPBE-D3(BJ)": 15.0, "CCSD(T)": 15.6, "ωB97M-V in C-PCM": 17.3}, {"member": "SiF₃–OSi(OH)₃", "ωB97M-V": 23.7, "PBE0-D3(BJ)": 23.8, "r²SCAN-D4": 23.9, "LC-ωPBE-D3(BJ)": 24.0, "CCSD(T)": 24.0, "ωB97M-V in C-PCM": 25.8}], "agreement": {"margin": 4.0, "all methods": {"on_each_member's_sign": {"agree": 3, "disagree": 0}, "on_each_pair's_order": {"agree": 3, "disagree": 0}}, "PBE0-D3(BJ) against ωB97M-V": {"on_each_member's_sign": {"agree": 3, "disagree": 0}, "on_each_pair's_order": {"agree": 3, "disagree": 0}, "mean_difference": -0.0667, "mean_absolute_difference_as_percent_of_the_mean_size": 0.9, "mean_absolute_difference_in_changes_between_members_as_percent_of_their_mean_size": 2.5}, "r²SCAN-D4 against ωB97M-V": {"on_each_member's_sign": {"agree": 3, "disagree": 0}, "on_each_pair's_order": {"agree": 3, "disagree": 0}, "mean_difference": 0.3, "mean_absolute_difference_as_percent_of_the_mean_size": 1.9, "mean_absolute_difference_in_changes_between_members_as_percent_of_their_mean_size": 3.1}, "LC-ωPBE-D3(BJ) against ωB97M-V": {"on_each_member's_sign": {"agree": 3, "disagree": 0}, "on_each_pair's_order": {"agree": 3, "disagree": 0}, "mean_difference": -0.0333, "mean_absolute_difference_as_percent_of_the_mean_size": 1.5, "mean_absolute_difference_in_changes_between_members_as_percent_of_their_mean_size": 3.7}, "CCSD(T) against ωB97M-V": {"on_each_member's_sign": {"agree": 3, "disagree": 0}, "on_each_pair's_order": {"agree": 3, "disagree": 0}, "mean_difference": 0.2, "mean_absolute_difference_as_percent_of_the_mean_size": 1.3, "mean_absolute_difference_in_changes_between_members_as_percent_of_their_mean_size": 1.9}, "ωB97M-V in C-PCM against ωB97M-V": {"on_each_member's_sign": {"agree": 3, "disagree": 0}, "on_each_pair's_order": {"agree": 3, "disagree": 0}, "mean_difference": 1.07, "mean_absolute_difference_as_percent_of_the_mean_size": 10.8, "mean_absolute_difference_in_changes_between_members_as_percent_of_their_mean_size": 18.5}}}]}